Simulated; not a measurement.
{"formula": "Ge2Br3Cl", "space_group": "C2/m", "property": "band gap", "method": {"name": "HSE06, without phonons or spin–orbit coupling, but for the values that name the coupling", "program": "dft", "known_error": "In our tests on 31 oxides and halides of Zn, Cd, Ga, In, Ge, Sn or Sb, HSE06's gap was nearly always narrower than the measured one, by 0.55 eV on average."}, "notes": ["HSE06's band edges were sought on its k-mesh, at points where the ground state's bands lie at or near their edges, and where its own levels pointed to a narrower gap. So a place that symmetry doesn't fix is usually taken from those bands, and is only rough.", "Coordinates of k are in the reciprocal axes of the conventional cell."], "values": {"band_gap_eV": 2.96, "gap_type": "indirect, but nearly direct", "valence_top_at": "near k = (1, 0.11, 0)", "conduction_bottom_at": "zone-boundary point k = (1, 0, 0)", "least_direct_gap_eV": 2.98, "least_direct_gap_at": "zone-boundary point k = (1, 0, 0)", "band_gap_with_spin_orbit_eV": 2.93}, "structure": {"cell": {"a": 17.485, "b": 3.942, "c": 12.639, "beta": 125.81}, "sites": [["Ge", "4i", 0.1114, 0, 0.3675], ["Ge", "4i", 0.3787, 0, 0.1041], ["Br", "4i", 0.0515, 0, 0.6811], ["Br", "4i", 0.1748, 0, 0.0725], ["Br", "4i", 0.3317, 0, 0.4565], ["Cl", "4i", 0.4651, 0, 0.8366]], "relaxed_in": "r²SCAN+rVV10", "starting_structure": "a calculated one from the Alexandria database"}, "ground_state": {"method": "r²SCAN+rVV10", "program": "dft", "energy_above_hull_meV_per_atom": 26, "band_gap_eV": 2.41, "magnetic_order": "none"}, "notes_on_the_results": {"notes": ["At their nearest, the two edges' k-points lie 0.18 Å⁻¹ apart.", "The gap with spin–orbit coupling is HSE06's, less the 0.03 eV that the coupling takes from the gap in r²SCAN on this structure."]}, "run_times": {"this_property": ["HSE06 single point with band energies (12 atoms, 36 k-points, bands at 3 k-points): 20 s on 16 vCPUs (Intel Xeon).", "r²SCAN single point, 2 runs (12 atoms): 15 s (36 k-points) and 32 s (120 k-points) on 4 vCPUs (Intel Xeon).", "r²SCAN single point with band energies (12 atoms, 36 k-points, bands at 82 k-points): 7 s on 16 vCPUs (AMD EPYC).", "r²SCAN single point with band energies, 2 runs (12 atoms, 36 k-points): 13 s (bands at 15 k-points) and 28 s (bands at 31 k-points) on 4 vCPUs (Intel Xeon).", "r²SCAN+SOC single point with band energies (12 atoms, 36 k-points, with a search for the band edges over many further k-points): 26 s on 16 vCPUs (Intel Xeon).", "Together these used 20 vCPU-minutes.", "Of these, the runs added for a study of the band edges with spin–orbit coupling (methods run: r²SCAN, r²SCAN+SOC) used 15 vCPU-minutes.", "A calculation may also rest on runs that weren't added for it."]}}